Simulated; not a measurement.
{"formula": "K3Cr11S18", "space_group": "C2/m", "property": "band gap", "method": {"name": "HSE06, without phonons or spin–orbit coupling", "program": "dft", "known_error": "In our tests on 44 magnetic insulators of 3d metals, HSE06 missed the measured gap, mostly an edge of absorption, by 0.7 eV on average, and was usually too wide."}, "notes": ["Whether the gap is direct is judged in the zone of the magnetic cell, which is twice as large as the crystal's primitive cell and folds its bands.", "HSE06 can open a false gap in a magnetic chalcogenide, pnictide or intermetallic compound of V, Cr, Fe, Co or Ni that is really a metal, or make a real gap far too wide: in one of our tests three times the measured one.", "The remaining notes are on the crystal's structure and ground state.", "r²SCAN can choose the wrong magnetic order, or give one to a crystal that really has none."], "structure": {"cell": {"a": 21.28, "b": 3.508, "c": 16.439, "beta": 99.82}, "sites": [["K", "2a", 0, 0, 0], ["K", "4i", 0.3046, 0, 0.4074], ["Cr", "2d", 0, 0.5, 0.5], ["Cr", "4i", 0.0308, 0, 0.7527], ["Cr", "4i", 0.0899, 0, 0.3663], ["Cr", "4i", 0.2079, 0, 0.0713], ["Cr", "4i", 0.3328, 0, 0.1792], ["Cr", "4i", 0.3488, 0, 0.7761], ["S", "4i", 0.076, 0, 0.2178], ["S", "4i", 0.0787, 0, 0.5075], ["S", "4i", 0.1357, 0, 0.7266], ["S", "4i", 0.2064, 0, 0.9241], ["S", "4i", 0.2267, 0, 0.2183], ["S", "4i", 0.3327, 0, 0.6239], ["S", "4i", 0.3657, 0, 0.9259], ["S", "4i", 0.4379, 0, 0.1512], ["S", "4i", 0.4955, 0, 0.6469]], "relaxed_in": "r²SCAN", "starting_structure": "a calculated one from the Materials Project"}, "values": {"band_gap_eV": 2.1, "gap_type": "indirect", "least_direct_gap_eV": 2.31}, "ground_state": {"method": "r²SCAN", "program": "dft", "energy_above_hull_meV_per_atom": 0, "band_gap_eV": 1.34, "magnetic_order": "antiferromagnetic"}, "run_times": {"this_property": ["HSE06 single point with band energies (64 atoms, 5 k-points, bands at 3 k-points, spin-polarised): 1.7 min on 32 vCPUs (AMD EPYC)."]}}